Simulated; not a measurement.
{"formula": "BaMnH9", "space_group": "P6_3/mmc", "property": "refractive index and optical absorption", "method": {"name": "r²SCAN by independent particles, moved to HSE06's gap, without excitons, local fields, phonons or spin–orbit coupling", "program": "dft", "known_error": "In our tests on 54 crystals with direct gaps over 1.2 eV, it missed the refractive index measured below the gap by 3% on average, while Abbe numbers were about a quarter too high, and absorption near the edge was often only half the measured."}, "notes": ["The onsets share the error of HSE06's gap. In our tests on eight compounds of Cr, Fe, Co or Ni without moments, HSE06's gap was always wider than the measured one, by 0.5 to 2.3 eV, about as much as it lay above plain r²SCAN's.", "Coordinates of k are in the reciprocal axes of the conventional cell.", "The remaining notes are on the crystal's structure and ground state.", "The gap in r²SCAN is typically 20 to 30% too narrow, by our tests."], "structure": {"cell": {"a": 5.026, "c": 9.345}, "sites": [["Ba", "2a", 0, 0, 0], ["Mn", "2c", "1/3", "2/3", 0.25], ["H", "6h", 0.1605, 0.321, 0.25], ["H", "12k", 0.4614, 0.9228, 0.1362]], "relaxed_in": "r²SCAN", "starting_structure": "a guess, made by putting other elements into another crystal's structure, and relaxing or resizing it with learned potentials"}, "values": {"refractive_index_at_long_wavelengths": 1.95, "electronic_permittivity": 3.82, "refractive_index_at_589_nm": 2.01, "refractive_index_at_589_nm_by_polarisation": {"across c": 1.99, "along c": 2.05}, "birefringence_at_long_wavelengths": 0.054, "birefringence_at_589_nm": 0.06, "abbe_number": 26, "onset_of_direct_absorption_at_1_per_μm_eV": 4.59, "onset_above_band_gap_eV": 0.27, "onset_of_direct_absorption_at_10_per_μm_eV": 4.83, "direct_absorption_at_589_nm_per_μm": 0, "efficiency_of_an_ideal_solar_cell_0.5_μm_thick_by_direct_absorption_percent": 0.0}, "ground_state": {"method": "r²SCAN", "program": "dft", "energy_above_hull_meV_per_atom": 25, "magnetic_order": "none"}, "notes_on_the_results": {"notes": ["Every transition is moved up by 0.89 eV, which makes the least direct gap 4.57 eV, as in HSE06. The band gap in HSE06 is 4.32 eV, and without phonons nothing is absorbed between the two.", "The transition across r²SCAN's least direct gap, at a point near k = (0.21, 0, 0), is weak: its Kane energy 2|p|²/m is 0.02 eV, as a mean over polarisations (0.03 across c and 0.00 along c). The first transition at that point whose mean Kane energy is 1 eV or more lies 1.61 eV higher.", "Some polarisation reaches 1 per μm at 4.58 eV, and at 4.91 eV all of them do, a spread of 0.33 eV. By axis, it is first reached at 4.58 eV across c and 4.91 eV along c.", "Up to 12 eV, the mean ε₂, smoothed by 0.1 eV, has peaks of 2.2 at 5.1 eV, 5.6 at 6.1 eV and 5.0 at 10.1 eV."]}, "run_times": {"this_property": ["HSE06 single point with band energies (22 atoms, 32 k-points, bands at 5 k-points): 7 s on 16 vCPUs (AMD EPYC).", "r²SCAN single point with independent-particle optics (22 atoms, 108 k-points, 106 bands, k·p interpolation between the k-points): 91 s on 4 vCPUs (Intel Xeon).", "r²SCAN single point with independent-particle optics (22 atoms, 108 k-points, 1 k-point for the optics, 54 empty bands): 11 s on 4 vCPUs (Intel Xeon).", "Together these used 8.7 vCPU-minutes."]}}